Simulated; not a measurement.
{"formula": "YCu2In", "space_group": "Fm-3m", "property": "orbital make-up of the electronic states", "method": {"name": "r²SCAN, with Löwdin's projections of the states", "program": "our DFT code", "known_error": "In our tests on 61 crystals, our DFT code and VASP agreed within 0.05 eV on a centre and 1 point on a share nine times in ten, but another choice of orbitals often changes a share by 10 to 60% of itself, and typically moves a centre by 0.1 eV, or by 0.3 for an early metal's d and 0.7 for a metal's p."}, "notes": ["Our DFT code projects the states on free atoms' orbitals, made orthogonal by Löwdin's method, and our own script averages over energy, so counts and shares are approximate.", "A shell's centre is the mean energy of the middle 80% of its filled states, over all its element's atoms, and its marks are the means around their 10% and 90% points. Its count includes its share of the bonds, so a formally empty shell has one too.", "Energies are from the Fermi level, and states are counted down to −12 eV, or −17 for Y 4d, In 5s and In 5p. A shell may have gaps between its marks, so its centre is a mean and needn't be a level. Weight in a distant band can pull a mark far out, and the centre too.", "Densities of states are of both spins, and are converged to about 5%, except beside narrow peaks and in dips. Those at the Fermi level are averaged over about 0.1 eV, so beside a steep edge they take in its tail.", "The rest of the states lies in shells that aren't named, such as most elements' outer s, or in no orbital, as between the atoms. Most metals' empty p shells aren't projected on, so their neighbours' counts and shares take in part of that weight.", "The d shell of Y is wide enough to take in part of the neighbours' states, so its weight in the filled states and at the Fermi level can be too high.", "These states are calculated without spin–orbit coupling, which would split In 5p."], "values": {"filled_shells": {"Y 4d": {"electrons_per_atom": 2.5, "centre_eV": -2.31, "lower_mark_eV": -5.5, "upper_mark_eV": -0.3}, "Cu 3d": {"electrons_per_atom": 9.7, "centre_eV": -3.02, "lower_mark_eV": -3.6, "upper_mark_eV": -2.4}, "In 5s": {"electrons_per_atom": 1.2, "centre_eV": -6.12, "lower_mark_eV": -7.7, "upper_mark_eV": -2.1}, "In 5p": {"electrons_per_atom": 2.7, "centre_eV": -2.56, "lower_mark_eV": -5.0, "upper_mark_eV": -0.5}}, "states_at_the_fermi_level_per_eV_per_atom": 0.33, "mean_states_per_eV_per_atom_in_ranges_from_the_fermi_level": {"−1.5 to 0 eV": 0.5, "−0.3 to 0 eV": 0.39, "0 to 0.3 eV": 0.27, "0 to 1.5 eV": 0.25}, "shares_at_the_fermi_level_percent": {"Y 4d": 50, "In 5p": 24, "Cu 3d": 13, "In 5s": 1, "the rest": 12}, "states_at_the_fermi_level_per_eV_per_atom_of_its_element": {"Y 4d": 0.66, "Cu 3d": 0.084, "In 5s": 0.015, "In 5p": 0.32}}, "structure": {"cell": {"a": 6.596}, "sites": [["Y", "4a", 0, 0, 0], ["Cu", "8c", 0.25, 0.25, 0.25], ["In", "4b", 0.5, 0.5, 0.5]], "relaxed_in": "r²SCAN", "starting_structure": "a measured one from the Crystallography Open Database"}, "ground_state": {"method": "r²SCAN", "program": "our DFT code", "energy_above_hull_meV_per_atom": 42, "magnetic_order": "none"}, "notes_on_the_results": {"notes": ["Within 1.5 eV of the Fermi level the density of states, per eV and atom and averaged over about 0.1 eV, is highest (0.62) at −0.50 eV. Within 1.5 eV of the Fermi level it is lowest (0.19) at +0.55 eV."]}, "run_times": {"this_property": ["Our DFT code, r²SCAN single point with density of states (4 atoms, 9×9×9 k-mesh, 17×17×17 k-mesh for the density of states): 13 s on 4 vCPUs (Intel Xeon)."]}}